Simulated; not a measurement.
{"formula": "PuGeF6", "space_group": "Fm-3m", "property": "relaxed structure and formation energy", "method": {"name": "r²SCAN", "program": "dft", "known_error": "On compounds of Pa to Cm in our tests, with or without rVV10, it missed over 50 measured formation enthalpies by 0.07 to 0.08 eV per atom and 147 volumes by 2.2% on average."}, "notes": ["A learned potential took the relaxation's first steps, and DFT finished it. No distortion of lower symmetry was looked for, except any that an order of spins or orbitals brings, so the crystal may be unstable against one.", "The values with spin–orbit coupling rest on a further run, with no atom moved and the spins started along c. All the others leave it out. With Pa to Cm we haven't tested the coupling's effect on the formation energy against measurement, and it can differ much between functionals and between programs.", "The hull is built from a list of measured and predicted phases of these elements, in the same method. Most of those were relaxed by a learned potential and then loosely by DFT, which in a few left the potential's cell as it was.", "In our tests the cohesive energies of Th to Cm missed by up to 1 eV per atom.", "The density takes Pu's mass number as 244.", "Our list of phases has no other structure of this formula, so none was compared.", "A partly filled 5f shell has several states in r²SCAN, and a calculation can end in one that is up to 0.1 eV per atom above the lowest, with another gap and another ranking of the magnetic orders.", "The moments on plutonium are the spins alone, without the orbital moment, which opposes the spin and is usually as large or larger. The real moments on plutonium, and their order, may be quite different, or they may vanish.", "Plutonium has no stable isotope, so this crystal is radioactive.", "Its gap is called direct or indirect in the zone of the magnetic cell, which is twice as large as the crystal's primitive cell and folds its bands. r²SCAN puts the filled 5f levels of plutonium too high and the empty ones too low, so the real gap may be much wider than r²SCAN's, as it was by 1.5 to 2 eV in our tests of three dioxides.", "r²SCAN can choose the wrong magnetic order, or give one to a crystal that really has none."], "caution": "Some of these results are doubtful; see the notes after them.", "values": {"formation_energy_eV_per_atom": -3.107, "energy_above_hull_meV_per_atom": 225, "cohesive_energy_eV_per_atom": 4.66, "band_gap_eV": 0.93, "gap_is_direct": false, "least_direct_gap_eV": 1.13, "density_g_per_cm3": 4.29, "volume_Å3_per_atom": 20.86, "magnetic_order": "antiferromagnetic", "kind_of_order_is_decided_in_this_method": true, "net_moment_μB_per_formula_unit": 0.0, "formation_energy_with_spin_orbit_eV_per_atom": -3.121, "band_gap_with_spin_orbit_eV": 0.93, "dimensions_of_bonding": 3, "is_polar": false, "nearest_neighbours_Å": {"Pu–F": 2.17, "Ge–F": 2.2}, "neighbours": {"Pu": "6 F at 2.17 Å [PuF₆ octahedron]", "Ge": "6 F at 2.20 Å [GeF₆ octahedron]", "F": "1 Pu at 2.17 Å and 1 Ge at 2.20 Å"}, "lowest_mixture_of_other_formulas": [{"formula": "PuGeF7", "space_group": "P2_1", "share_of_atoms": 0.844, "formation_energy_eV_per_atom": -3.327, "structure_is_by_analogy": true}, {"formula": "PuF3", "space_group": "P6_3cm", "share_of_atoms": 0.125, "formation_energy_eV_per_atom": -4.194, "structure_is_by_analogy": true}, {"formula": "Ge", "share_of_atoms": 0.031}], "energy_above_that_mixture_meV_per_atom": 225}, "structure": {"cell": {"a": 8.74}, "sites": [["Pu", "4a", 0, 0, 0], ["Ge", "4b", 0.5, 0.5, 0.5], ["F", "24e", 0.2482, 0, 0]], "relaxed_in": "r²SCAN", "before_relaxation": {"source": "a calculated one from the Alexandria database", "space_group": "Fm-3m", "cell": {"a": 8.77}, "sites": [["Pu", "4a", 0, 0, 0], ["Ge", "4b", 0.5, 0.5, 0.5], ["F", "24e", 0.2475, 0, 0]]}}, "notes_on_the_results": {"notes": ["Through its 6 F, Pu shares corners with 6 Ge. Through its 6 F, Ge shares corners with 6 Pu.", "The formation energy is relative to distorted δ-Pu (not its usual form, antiferromagnetic in r²SCAN, unlike the real metal), diamond Ge and F₂ molecules.", "In its magnetic order, a distortion strains the crystal by up to 2.9% and shifts atoms by up to 0.02 Å, which is averaged out in the structure that is given."]}, "run_times": {"relaxation_and_ground_state": ["The learned potential PET-OMat, first guess at the structure, which DFT may not use (8 atoms): 11 s on 4 vCPUs (AMD EPYC).", "r²SCAN single point, 8 runs (spin-polarised): from 8 s (8 atoms, 4×4×4 k-mesh, light settings) to 91 s (16 atoms, 108 k-points) on 4 vCPUs (Intel Xeon), summing to 5.6 min.", "r²SCAN relaxation, 2 runs (8 atoms, spin-polarised): 23 s (5×5×5 k-mesh, 2 steps) and 42 s (4×4×4 k-mesh, 5 steps) on 4 vCPUs (Intel Xeon).", "r²SCAN relaxation, 2 runs (16 atoms, spin-polarised): 41 s (64 k-points, 2 steps) and 50 s (32 k-points, 6 steps) on 16 vCPUs (Intel Xeon).", "r²SCAN single point with band energies, 2 runs (16 atoms, 108 k-points, spin-polarised): 32 s (bands at 14 k-points) and 45 s (bands at 49 k-points) on 16 vCPUs (Intel Xeon).", "r²SCAN single point with band energies (16 atoms, 32 k-points, bands at 11 k-points, spin-polarised): 20 s on 4 vCPUs (AMD EPYC).", "r²SCAN+SOC single point with band energies (16 atoms, 32 k-points, bands at 11 k-points): 2.3 min on 16 vCPUs (Intel Xeon).", "Together these used 1.8 vCPU-hours."]}}